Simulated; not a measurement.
{"formula": "Y4Fe3B6", "space_group": "C2/m", "property": "plasma frequency and Fermi velocity", "method": {"name": "r²SCAN", "program": "The DFT code and BoltzTraP2 26.3.1", "known_error": "In our tests on 28 metals, its plasma frequencies missed the measured ones by 13% in the median and were mostly too high, most of all in the magnets Fe and FeSn, at 1.7 and 2.6 times the measured."}, "notes": ["BoltzTraP2 interpolated the bands from 3290 irreducible k-points. The sums over the Fermi surface are at 300 K, without spin–orbit coupling. The plasma frequency is Drude's, unscreened. All electrons are taken to have one mean free path λ, which isn't calculated. Correlations that make electrons heavier are left out.", "These are the figures of the magnetic order that is given, and can change much with that order.", "The remaining notes are on the crystal's structure and ground state.", "r²SCAN puts the magnetic metals Cr, Fe and Co too low in energy beside many of their compounds, so one that has been made can seem unstable, most of all where that element is among its competing phases.", "r²SCAN can give a metal moments that are too large, or that the real one lacks, and can choose the wrong order."], "caution": "The crystal's structure or ground state is in some doubt; see the notes after the results.", "values": {"plasma_frequency_eV": 1.39, "rms_fermi_velocity_1e5_m_per_s": 1.91, "resistivity_times_mean_free_path_1e-16_ohm_m2": 51.6, "lowest_plasma_frequency_eV": 1.22, "highest_plasma_frequency_eV": 1.64, "resistivity_times_mean_free_path_along_best_axis_1e-16_ohm_m2": 37.1, "resistivity_times_mean_free_path_along_worst_axis_1e-16_ohm_m2": 67.2}, "structure": {"cell": {"a": 9.312, "b": 5.346, "c": 7.526, "beta": 105.2}, "sites": [["Y", "4i", 0.2244, 0, 0.769], ["Y", "4i", 0.4444, 0, 0.2318], ["Fe", "2a", 0, 0, 0], ["Fe", "4i", 0.1279, 0, 0.3315], ["B", "4h", 0, 0.1679, 0.5], ["B", "8j", 0.1669, 0.334, 0.5013]], "relaxed_in": "r²SCAN", "starting_structure": "a calculated one from the Materials Project"}, "ground_state": {"method": "r²SCAN", "program": "dft", "energy_above_hull_meV_per_atom": 75, "magnetic_order": "antiferromagnetic"}, "notes_on_the_results": {"notes": ["The plasma frequency is 1.64 eV at 2° from the normal to the bc plane, 1.25 along b and 1.22 at 2° from c, with a root mean square of 1.39.", "The resistivity times λ is 37.1 × 10⁻¹⁶ Ω m² at 4° from the normal to the bc plane, 61.4 along b and 67.2 at 4° from c, with a harmonic mean of 51.6.", "The remaining notes are on the crystal's structure and ground state.", "The crystal's relaxation began in space group R-3m with 13 atoms in the primitive cell, and didn't keep that symmetry.", "Against the structure on which the magnetic orders were first compared, the lowest one's relaxation strains the crystal by up to 8.2% and shifts atoms by up to 0.31 Å."]}, "run_times": {"this_property": ["r²SCAN single point with band energies, 17 runs (26 atoms, 392 k-points, spin-polarised): from 61 s (bands at 64 k-points) to 2.3 min (bands at 470 k-points) on 16 vCPUs, summing to 30 min.", "BoltzTraP2, band interpolation and Boltzmann transport, 4 runs (26 atoms): from 3 s (12 bands, 64 irreducible k-points) to 8 s (14 bands, 1,214 irreducible k-points) on 4 vCPUs (Intel Xeon), summing to 17 s.", "BoltzTraP2, band interpolation and Boltzmann transport (26 atoms, 14 bands, 3,290 irreducible k-points): 35 s on 32 vCPUs (AMD EPYC).", "Together these used 8.4 vCPU-hours."]}}